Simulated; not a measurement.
{"title": "H• breaking the Si–N back bond of (*N)₂SiF₂, from the N side, on β-Si₃N₄(0001) with 6.0 NH₂ and 6.0 NH per nm² (after 1 HF)", "sort": "a radical's attack on a back bond", "process": "chemical etching, by neutral molecules or atoms in a vacuum, with no ions, light or solvent", "equation": "(*N)₂SiF₂ + H(g) → (*N)SiF₂• + *NH", "notation": "A star marks an atom that is bound to the rest of the solid, a dot a dangling bond, and (g) one molecule or atom in the gas.", "surface": "β-Si₃N₄(0001) with 6.0 NH₂ and 6.0 NH per nm². On the reacting Si atom, F took the place of NH₂. The surface had already been through (*N)₂(*NH)SiF + HF(g) → (*N)₂SiF₂···*NH₂. Each earlier step gave the lowest such product that a search found, whatever its barrier. The reacting atom also has a dative bond to *NH₂, which the step's equation leaves out.", "molecules": ["H, hydrogen atom"], "series": [{"series": "A radical breaks one of a surface atom's bonds (the etchant: H; the surface: β-Si₃N₄(0001) with 6.0 NH₂ and 6.0 NH per nm²; the site: 1; the bond: to *N (a back bond); the atom's end groups: F₂; the atom's bonds to the solid: 2; the earlier steps: 1 × HF)", "what_changes": "the atom that the radical attacks", "here": "its neighbour"}, {"series": "A radical breaks one of a surface atom's bonds (the etchant: H; the atom's end groups: F₂; the atom's bonds to the solid: 2; the atom that the radical attacks: its neighbour; the earlier steps: 1 × HF; the kind of bond: one to the solid)", "what_changes": "the surface and its site", "here": "β-Si₃N₄(0001) with 6.0 NH₂ and 6.0 NH per nm²; site 1; (*N)₂SiF₂; bond to *N (a back bond)"}, {"series": "A radical breaks one of a surface atom's bonds (the etchant: H; the surface: β-Si₃N₄(0001) with 6.0 NH₂ and 6.0 NH per nm²; the site: 1; the atom's end groups at first: F; the atom that the radical attacks: its neighbour; the kind of bond: one to the solid; the earlier steps' gas: HF)", "what_changes": "the number of earlier steps on that atom", "here": "1, (*N)₂SiF₂, bond to *N (a back bond)"}], "method": {"slab": "The slab was cut from the bulk crystal, with five atomic planes. Its lowest layers are held at the bulk's places, and their cut bonds are capped with H. Its top was annealed with the learned potential PET-MAD-S 1.6, and r²SCAN+rVV10 then chose among several forms. For this record DFT relaxed all but the 60 held atoms of the slab's 159 (Si₄₅N₆₈H₄₄F₂), in a periodic cell of 13.16 by 13.16 Å at 120° (1.50 nm²) that is 22.5 Å high.", "dft": "Plane-wave PAW DFT, with a cutoff of 570 eV (around which the plane waves fade out), the Γ point alone, Gaussian smearing of 0.01 eV and a dipole correction. Each gas is one molecule in a box, at the same cutoff. Structures were converged on r²SCAN+rVV10's own forces, to 0.03 eV/Å unless a doubt says otherwise, by our optimiser, in which a learned potential only chooses the next point. Each energy is then a single point with a search for lower electronic states, magnetic ones included. The values in HSE06-D3(BJ), rev-vdW-DF2 and RPBE are such single points on r²SCAN+rVV10's structures, and not those methods' own minima or saddles. RPBE has no dispersion term, so can put a state that dispersion binds, as it does a large adsorbed molecule, far too high.", "search": "Paths were searched with the potential PET-MAD (PET-MAD-S 1.6, learned from r²SCAN without spin), with D3(BJ) added. From 2 choices of reacting atoms it relaxed 128 poses with the bonds half made, tried to climb from 2 of them to saddles, and drove the bonds from 42 other starts, and found 0 paths. One of the lowest paths was then tried in DFT. Each saddle has a negative curvature in DFT, and was followed down on both sides. A lower path, or another reaction altogether, may exist. Any barrier between the gas and the path's start wasn't searched for in DFT. Beside those counts, a second search from 22 new starts, with another learned potential, offered DFT one further path. The path that is given came from it. Paths that begin after some other reaction were refused. The lowest product was also sought by a second search, from new starts. Products with no other broken bond were also sought from every side of the bond. DFT also relaxed an adsorbed form that an earlier search had met on this surface, for this step or another. That gave the adsorbed complex. In a further try DFT led the etchant to the bond along 5 open lines, which PET-MAD had helped to choose. On a line, one of the etchant's atoms was held near points 0.2 Å apart while the rest relaxed roughly, and was then let go. Saddles were sought freely from the humps of any line that ended as asked. Of 5 starts, 4 gave the step's new bonds with no other change, and 1 took the etchant to another atom or bond. On 1 line of the former, the saddle that was found led elsewhere. That gave no sound path that is over 0.1 eV lower.", "zero_point_terms": "They are harmonic, from the vibrations of 12 atoms at and around the reacting bonds, with all the others held.", "warnings": "The optimiser's points go through the program's interface for dynamics, which can warn of a trajectory's energy whenever the search jumps to an unrelated structure. A real change of electronic state at a given structure shows against its single point, and is then listed as a doubt."}, "known_errors": ["For five abstractions of H from silanes and germane by H or Br atoms in the gas, whose measured activation energies are 0.03 to 0.22 eV, r²SCAN+rVV10 and HSE06-D3(BJ) gave no barrier, and CCSD(T) on r²SCAN+rVV10's paths was 67% too low, so all missed our mark. The highest step of one atom's removal didn't predict the measured activation energies of eight whole etches of Si and SiO₂, and missed our mark. Three of those, all by halogens or their atoms, had a stage for which no path to a stable product was found, and the other five were off by 0.8 eV on average (about 80%).", "In a random 44 steps with a whole barrier, a harder search from another seed moved that by a mean 0.04 eV (3%), and lowered no highest saddle by over 0.05 eV, but in two it found only a barrier 0.3 or 0.5 eV (5 or 48%) higher. Of eight with a partial or stray path, it lowered one by 1.05 eV (75% of those barriers' mean). Of 11 with no barrier, it gave a saddle in one. ", "Energies are electronic ones, extrapolated to no smearing, with no zero-point, thermal or entropy terms and no spin–orbit coupling. They hold for this slab and coverage, and the slab's size wasn't varied for this case.", "A surface that earlier steps prepared may not be in its lowest form. ", "A radical's barrier depends on the side from which it comes, and even a harder search can miss the best side. "], "doubts": ["Semilocal DFT spreads an unpaired electron too widely, which usually lowers a radical's barriers, and can remove them.", "The crystal's own narrow channels run straight through the slab, to its held back.", "Some of these results are doubtful; see the notes after them."], "reacting_bonds": {"mechanism_searched": "The radical binds to N, and the bond parts. An attack on the bond's other atom is another step.", "site_and_mechanism": "directly", "bonds_to_form": ["N94–H160"], "bonds_to_break": ["Si85–N94"]}, "outcome": "One saddle was found on the path.", "values": [{"quantity": "barrier", "definition": "The energy of the saddle less that of the adsorbed complex. The path itself starts 0.08 eV above the latter, and no barrier between those two was calculated.", "eV": {"r²SCAN+rVV10": 0.57, "HSE06-D3(BJ)": 0.61, "rev-vdW-DF2": 0.49, "RPBE": 0.57}, "agreement": "The slab's 3 methods with dispersion span 0.12 eV, or 21% of r²SCAN+rVV10's value.", "zero_point_term_to_add_eV": {"r²SCAN+rVV10": -0.03}}, {"quantity": "saddle's energy from the gas", "definition": "The energy of the saddle less that of the reactants apart. It's negative where the saddle lies below the gas's level.", "eV": {"r²SCAN+rVV10": 0.41, "HSE06-D3(BJ)": 0.6, "rev-vdW-DF2": 0.25, "RPBE": 0.67}, "agreement": "The slab's 3 methods with dispersion agree on the sign, and span 0.35 eV, or 85% of r²SCAN+rVV10's value. RPBE, without dispersion, has the same sign as r²SCAN+rVV10.", "zero_point_term_to_add_eV": {"r²SCAN+rVV10": 0.1}}, {"quantity": "reverse barrier", "definition": "The energy of the saddle less that of the path's end.", "eV": {"r²SCAN+rVV10": 0.49, "HSE06-D3(BJ)": 0.51, "rev-vdW-DF2": 0.53, "RPBE": 0.4}, "agreement": "The slab's 3 methods with dispersion span 0.04 eV, or 8% of r²SCAN+rVV10's value.", "zero_point_term_to_add_eV": {"r²SCAN+rVV10": -0.21}}, {"quantity": "largest rise", "definition": "Each method's own largest rise from one state to a later one, between the reactants and the products, among the states that it calculated. In r²SCAN+rVV10 it's from the adsorbed complex to the saddle.", "eV": {"r²SCAN+rVV10": 0.57, "HSE06-D3(BJ)": 0.61, "rev-vdW-DF2": 0.49, "RPBE": 0.67}, "agreement": "The slab's 3 methods with dispersion span 0.12 eV, or 21% of r²SCAN+rVV10's value.", "zero_point_term_to_add_eV": {"r²SCAN+rVV10": -0.03}}, {"quantity": "adsorption energy", "definition": "The energy of the adsorbed complex less that of the reactants apart. It's negative where the gas binds, before it reacts. Only places near the reacting sites were searched.", "eV": {"r²SCAN+rVV10": -0.16, "HSE06-D3(BJ)": -0.01, "rev-vdW-DF2": -0.24, "RPBE": 0.1}, "agreement": "The slab's 3 methods with dispersion agree on the sign, and span 0.23 eV, or 144% of r²SCAN+rVV10's value. RPBE, without dispersion, has the opposite sign to r²SCAN+rVV10.", "zero_point_term_to_add_eV": {"r²SCAN+rVV10": 0.12}}, {"quantity": "reaction energy", "definition": "The energy of the path's end less that of the reactants apart. It's negative where the step releases energy. The product is the minimum in which this path ends, and may not be the lowest.", "eV": {"r²SCAN+rVV10": -0.08, "HSE06-D3(BJ)": 0.09, "rev-vdW-DF2": -0.28}, "zero_point_term_to_add_eV": {"r²SCAN+rVV10": 0.3}}, {"quantity": "reaction energy to the lowest product found", "definition": "The same equation's energy, to the lowest product of a separate search over sites and conformers, which a learned potential proposed and DFT relaxed. No path to that product was calculated. This case's series take this value. Its route or site: directly. In it N79 is bonded to H160, Si43 and Si67; Si85 is bonded to F158, F157, N94 and N99; H160 is bonded to N79.", "eV": {"r²SCAN+rVV10": -0.46, "HSE06-D3(BJ)": -0.33, "rev-vdW-DF2": -0.6, "RPBE": -0.69}, "agreement": "The slab's 3 methods with dispersion agree on the sign, and span 0.27 eV, or 59% of r²SCAN+rVV10's value. RPBE, without dispersion, has the same sign as r²SCAN+rVV10."}], "rate_constants": {"about": "log₁₀ of rates in s⁻¹ over one saddle at one site, by harmonic transition-state theory. Each takes its method's energies, and r²SCAN+rVV10's quantum vibrations of the atoms that the zero-point terms cover, with those under 50 cm⁻¹ raised to that. The spread is that of the methods with dispersion. It isn't the whole error, since tunnelling, other paths, anharmonic motion and the other atoms' entropy are left out. None is given where a barrier is too low for the theory, or from a molecule that the method binds by under 3kT. They haven't been checked against measurements, and aren't rates of growth or etching.", "tables": [{"of": "From the gas over the saddle. It's for a free site and an ideal gas at 1 Torr, and holds while adsorbed molecules mostly desorb again. None is given where they would mostly fill the site.", "rates": [{"celsius": 25, "log10_per_second": {"r²SCAN+rVV10": -3.2, "HSE06-D3(BJ)": -6.5, "rev-vdW-DF2": -0.5, "RPBE": -7.6}, "spread_in_decades": 6.0}, {"celsius": 250, "log10_per_second": {"r²SCAN+rVV10": 0.2, "HSE06-D3(BJ)": -1.7, "rev-vdW-DF2": 1.7, "RPBE": -2.3}, "spread_in_decades": 3.4}, {"celsius": 600, "log10_per_second": {"r²SCAN+rVV10": 2.0, "HSE06-D3(BJ)": 0.9, "rev-vdW-DF2": 2.9, "RPBE": 0.5}, "spread_in_decades": 2.0}]}, {"of": "From the adsorbed complex over the saddle. The molecule can desorb instead, so this doesn't rank gases by how readily they react.", "rates": [{"celsius": 25, "log10_per_second": {"r²SCAN+rVV10": null, "HSE06-D3(BJ)": null, "rev-vdW-DF2": 5.1, "RPBE": null}}]}, {"of": "Backwards from the path's end over the saddle.", "rates": [{"celsius": 25, "log10_per_second": {"r²SCAN+rVV10": 7.8, "HSE06-D3(BJ)": 7.5, "rev-vdW-DF2": 7.1, "RPBE": 9.4}, "spread_in_decades": 0.7}, {"celsius": 250, "log10_per_second": {"r²SCAN+rVV10": 10.0, "HSE06-D3(BJ)": 9.8, "rev-vdW-DF2": 9.7, "RPBE": 10.9}, "spread_in_decades": 0.3}, {"celsius": 600, "log10_per_second": {"r²SCAN+rVV10": 11.3, "HSE06-D3(BJ)": 11.2, "rev-vdW-DF2": 11.1, "RPBE": 11.8}, "spread_in_decades": 0.2}]}]}, "notes": ["HSE06-D3(BJ)'s values are less sure, since the program warned of the path's end (density in vacuum, gap may close).", "rev-vdW-DF2's values are less sure, since the program warned of the path's end (density in vacuum).", "RPBE's values are less sure, since the program warned of the path's end (density in vacuum)."], "states": {"about": "All of these are r²SCAN+rVV10's, unless a key names another method. An atom's number is its place in the cell, and a bonded neighbour is any atom within about 1.3 times the sum of the covalent radii, which at a saddle can be a mere contact. Energies count from the surface before the step, with any arriving gas far away. An imaginary wavenumber is from DFT's curvature along a direction that the optimiser's model gave, so its size is a lower limit. Stiff vibrations are the harmonic ones above 1300 cm⁻¹, of the atoms around the reacting bonds alone. Atoms' moments are Hirshfeld's. A slab's gap and edges are those of the whole thin slab at its k-points, surface states and underside included, so they aren't the material's own. The dipole is the whole cell's, and is positive where its positive end is on top.", "in_order": [{"state": "the surface before the step", "is": "a minimum", "lengths_Å": {"Si85–N94": 1.73}, "stiff_vibrations_per_cm": [1310, 1626, 2920, 3137], "bonded_neighbours_Å": {"Si85": "F157 1.67, F158 1.70, N94 1.73, N79 1.83, N99 1.89", "N94": "Si91 1.73, Si85 1.73, Si88 1.73"}, "bader_charges_e": {"Si85": 3.28, "N94": -2.4}, "gap_eV": {"r²SCAN+rVV10": 3.89, "HSE06-D3(BJ)": 4.43}, "band_edges_from_the_vacuum_eV": {"r²SCAN+rVV10": {"highest_filled": -4.59, "lowest_empty": -0.7}, "HSE06-D3(BJ)": {"highest_filled": -5.19, "lowest_empty": -0.77}}, "dipole_e_Å": 0.47}, {"state": "the arriving gas", "is": "an atom of H", "bonded_neighbours_Å": {"H160": "none"}, "bader_charges_e": {"H160": 0.0}, "moments_muB": {"molecule": 1.0, "H160": 1.0}}, {"state": "the adsorbed complex", "is": "a minimum off the path, the lowest that was found with the gas whole, which may lie at another site", "energy_eV": -0.16, "lengths_Å": {"H160–Si85": 1.99, "H160–N103": 1.83}, "stiff_vibrations_per_cm": [1634, 2996, 3121], "bonded_neighbours_Å": {"Si85": "F157 1.68, F158 1.70, N94 1.77, N79 1.87, N99 1.89", "N103": "H127 1.01, Si93 1.72, Si67 1.74", "H160": "none"}, "bader_charges_e": {"Si85": 3.22, "N103": -1.88, "H160": -0.12}, "moments_muB": {"cell": 1.0, "H160": 0.41, "N103": 0.19, "Si85": 0.12}, "gap_eV": {"r²SCAN+rVV10": 2.31, "HSE06-D3(BJ)": 3.06}, "dipole_e_Å": 0.45}, {"state": "the path's start", "is": "a minimum", "energy_eV": -0.08, "lengths_Å": {"N94–H160": 2.37, "Si85–N94": 1.79}}, {"state": "the saddle", "is": "a saddle", "energy_eV": 0.41, "lengths_Å": {"N94–H160": 1.31, "Si85–N94": 1.91}, "angles_deg": {"Si85–N94–H160": 90}, "imaginary_wavenumber_per_cm": 1381, "stiff_vibrations_per_cm": [1659, 2979, 3112], "bonded_neighbours_Å": {"Si85": "F157 1.66, F158 1.68, N79 1.75, N99 1.87, N94 1.91", "N94": "H160 1.31, Si91 1.80, Si88 1.82, Si85 1.91", "H160": "N94 1.31"}, "bader_charges_e": {"Si85": 3.27, "N94": -2.11, "H160": -0.09}, "moments_muB": {"cell": 1.0, "H160": 0.3, "N94": 0.16, "H151": 0.11}, "gap_eV": {"r²SCAN+rVV10": 0.98, "HSE06-D3(BJ)": 1.14}, "dipole_e_Å": -0.09}, {"state": "the path's end", "is": "a minimum", "energy_eV": -0.08, "lengths_Å": {"N94–H160": 1.01, "Si85–N94": 3.27}, "stiff_vibrations_per_cm": [1312, 1584, 2740, 3404, 3572], "bonded_neighbours_Å": {"Si85": "F158 1.60, F157 1.60, N79 1.71, N99 1.87, N103 2.11", "N94": "H160 1.01, Si91 1.71, Si88 1.72", "H160": "N94 1.01"}, "bader_charges_e": {"Si85": 3.28, "N94": -2.01, "H160": 0.4}, "moments_muB": {"cell": 1.0}, "gap_eV": {"r²SCAN+rVV10": 0.45, "HSE06-D3(BJ)": 0.29}, "dipole_e_Å": -0.95, "other_bonds_since_the_reactants": "Si85–N103 formed"}]}, "structures": {"about": "Positions in Å of the reacting groups and the atoms that hold them, with the vacuum along +z. The minima and saddles are r²SCAN+rVV10's. The slab is periodic in its plane, so two bonded atoms may be printed a cell apart.", "the path's start": "N79 1.90 1.34 11.61; Si85 1.55 2.00 13.21; Si88 3.88 4.01 13.02; Si91 1.16 5.12 13.02; N94 2.15 3.69 13.23; N99 -0.25 2.58 12.97; N103 2.21 -1.11 12.94; F157 2.85 1.42 14.11; F158 0.72 0.90 14.20; H160 2.02 3.39 15.57", "the saddle": "N79 1.90 1.34 11.60; Si85 1.46 1.92 13.20; Si88 3.89 4.01 13.03; Si91 1.12 5.17 13.02; N94 2.12 3.70 13.31; N99 -0.27 2.59 13.01; N103 2.25 -1.14 12.92; F157 2.70 1.43 14.19; F158 0.61 0.67 13.94; H160 2.04 3.66 14.62", "the path's end": "N79 1.84 1.20 11.52; Si85 1.11 0.95 13.04; Si88 3.96 4.06 13.07; Si91 1.16 5.27 13.08; N94 2.27 3.99 13.33; N99 -0.18 2.30 12.99; N103 2.13 -0.89 12.96; F157 1.89 1.38 14.36; F158 -0.08 -0.01 13.50; H160 2.03 3.27 13.99"}, "notes_on_the_results": {"doubts": ["The program warned of the electronic state or energy of the path's end (density in vacuum)."]}, "run_times": ["r²SCAN+rVV10 relaxation, with the learned potential PET-MAD choosing the steps, 14 runs (157 to 160 atoms): 32 to 667 s each on 16 vCPUs (AMD EPYC, Intel Xeon, Intel Xeon 6975P-C).", "r²SCAN+rVV10 single point, with a search for lower electronic states, 17 runs (157 to 160 atoms): 46 to 425 s each on 16 vCPUs (AMD EPYC, AMD EPYC 9R45, Intel Xeon).", "search for the lowest product with the learned potential PET-MAD and D3(BJ), 4 runs (159 to 160 atoms): 512 to 934 s each on 16 vCPUs (AMD EPYC).", "r²SCAN+rVV10 relaxation of a molecule in the DFT code, with the learned potential PET-MAD choosing the steps, 2 runs (1 to 2 atoms): 11 to 28 s each on 8 vCPUs (AMD EPYC).", "r²SCAN+rVV10 single point of a molecule in the DFT code, with a search for lower electronic states, 2 runs (1 to 2 atoms): 17 to 33 s each on 8 vCPUs (AMD EPYC).", "relaxations with the learned potential PET-MAD and D3(BJ) (159 atoms): 1,196 s on 8 vCPUs (AMD EPYC).", "search for the step's paths with the learned potential PET-MAD and D3(BJ) (160 atoms): 16,836 s on 16 vCPUs (AMD EPYC).", "starts for a second search with the learned potential PET-MAD and D3(BJ) (160 atoms): 404 s on 8 vCPUs (AMD EPYC).", "searches for saddles and their ends with a learned potential, and not DFT (160 atoms): 45 s on one shared H100.", "single points on a second search's paths with the learned potential PET-MAD and D3(BJ) (160 atoms): 133 s on 4 vCPUs (AMD EPYC).", "r²SCAN+rVV10 search for saddles and their ends in the DFT code, with the learned potential PET-MAD choosing the steps (160 atoms): 1,380 s on 16 vCPUs (Intel Xeon 6975P-C).", "first guesses at the step's saddles with the learned potential PET-MAD and D3(BJ) (160 atoms): 654 s on 16 vCPUs (AMD EPYC).", "relaxations with a learned potential, and not DFT (160 atoms): 36 s on one shared H100.", "checks of the proposed structures with the learned potential PET-MAD and D3(BJ) (160 atoms): 35 s on 8 vCPUs (AMD EPYC).", "rev-vdW-DF2 single point, with a search for lower electronic states, 2 runs (159 to 160 atoms): 61 to 81 s each on 16 vCPUs (AMD EPYC, Intel Xeon).", "RPBE single point, with a search for lower electronic states, 2 runs (159 to 160 atoms): 100 to 166 s each on 16 vCPUs (Intel Xeon).", "HSE06-D3(BJ) single point, with a search for lower electronic states (160 atoms): 16 s on one H100.", "ωB97M-V single point, with a search for lower electronic states (160 atoms): 37 s on one H100.", "rev-vdW-DF2 single point of a molecule in the DFT code, with a search for lower electronic states (1 atoms): 14 s on 8 vCPUs (AMD EPYC).", "RPBE single point of a molecule in the DFT code, with a search for lower electronic states (1 atoms): 9 s on 8 vCPUs (AMD EPYC).", "HSE06-D3(BJ) single point of a molecule in the DFT code, with a search for lower electronic states (1 atoms): 10 s on 8 vCPUs (AMD EPYC).", "HSE06-D3(BJ) single point, with a search for lower electronic states (159 atoms): 517 s on 16 vCPUs (Intel Xeon).", "rev-vdW-DF2 single points on 3 structures in the DFT code, with a search for lower electronic states (160 atoms): 373 s on 16 vCPUs (AMD EPYC).", "RPBE single points on 3 structures in the DFT code, with a search for lower electronic states (160 atoms): 294 s on 16 vCPUs (AMD EPYC).", "HSE06-D3(BJ) single points on 3 structures in the DFT code, with a search for lower electronic states (160 atoms): 39 s on one H100.", "r²SCAN+rVV10 force constants by finite differences in the DFT code, 4 runs (159 to 160 atoms): 880 to 2,208 s each on 16 vCPUs (AMD EPYC 9755, Intel Xeon 6975P-C, Intel Xeon Platinum 8488C).", "r²SCAN+rVV10 force constants by finite differences in the DFT code (1 atoms): 32 s on 8 vCPUs (AMD EPYC).", "search for open lines to the bond with the learned potential PET-MAD and D3(BJ) (160 atoms): 686 s on 16 vCPUs (AMD EPYC).", "r²SCAN+rVV10 search for a direct attack in the DFT code, with the learned potential PET-MAD choosing the steps, 5 runs (160 atoms): 514 to 4,804 s each on 16 vCPUs (AMD EPYC, Intel Xeon).", "search for an intact product with the learned potential PET-MAD and D3(BJ) (160 atoms): 910 s on 16 vCPUs (AMD EPYC)."]}